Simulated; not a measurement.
{"formula": "Zn2NF", "space_group": "I-42d", "property": "large polarons", "method": {"name": "r²SCAN, by Fröhlich's model and Feynman's solution of it, from the band masses, the Born charges and the vibrations at Γ", "program": "dft", "known_error": "In our tests on six simple semiconductors and halides, the electrons' coupling lay within 20% of the value that follows from measurements in five (listed by Devreese, arXiv:cond-mat/0004497) and was half of it in CuCl (whose measured phonon we took from memory), and holes, edges of d or f bands and compounds of Pb, Bi or Po weren't tested."}, "notes": ["Masses are in electron masses, at the polar phonons' energy from each band edge, and α is the Fröhlich coupling. The model leaves out short-range forces, which can trap a carrier whatever its α.", "Here k is in the reciprocal vectors of the cell that is given.", "The remaining notes are on the crystal's structure and ground state.", "The gap in r²SCAN is typically 20 to 30% too narrow, by our tests."], "caution": "Some of these results are doubtful; see the notes after them.", "structure": {"cell": {"a": 4.636, "c": 9.806}, "sites": [["Zn", "8d", 0.1866, 0.25, 0.125], ["N", "4a", 0, 0, 0], ["F", "4b", 0, 0, 0.5]], "relaxed_in": "r²SCAN", "starting_structure": "a calculated one from the Alexandria database"}, "values": {"electron_frohlich_coupling": 1.37, "electron_polaron_binding_meV": 54, "electron_polaron_mass_m_e": 0.28, "hole_frohlich_coupling": 4.76, "hole_polaron_binding_meV": 199, "hole_polaron_mass_m_e": null, "mean_longitudinal_polar_phonon_meV": 39}, "ground_state": {"method": "r²SCAN", "program": "dft", "energy_above_hull_meV_per_atom": 29, "magnetic_order": "none"}, "notes_on_the_results": {"notes": ["ε∞ is 4.58 and ε₀ is 15.5, and 1/ε∞ − 1/ε₀, as a mean over directions, is 0.153. The longitudinal polar modes that screen most lie between 19 and 87 meV. One mean stands for them only roughly.", "Electrons, at Γ: the conductivity mass is 0.22, and α uses ⟨√m⟩² = 0.22. Summed over the polar modes, α is 1.37, and with a mean phonon of 39 meV the length √(ħ/2mω) is 21.3 Å. The polaron is bound by 54.1 meV, and its mass is 0.28.", "Holes, at a point near k = (0.37, 0.37, 0): the conductivity mass is 2.3, and α uses ⟨√m⟩² = 2.6, over 2 bands. Summed over the polar modes, α is 4.76, and with a mean phonon of 39 meV the length √(ħ/2mω) is 6.1 Å. The polaron is bound by 199 meV, and its mass is 13. With the band's anisotropy, the coupling is taken to add to the polaron's mass as α = 5.68 would in a round band. The bands' mixing, which is left out, would make the polaron heavier. By direction and band, the masses run from about 1.2 to 8.0 or more, so one mass stands for them only roughly. The polaron's mass counts as no value, since at so strong a coupling it rises steeply with any error in α, and the carrier may trap itself. At 0.64 Å⁻¹ from this edge the band is still within 0.05 eV of it, where even the heaviest fitted mass would put it 0.20 eV away. So the band is flatter along that way than the model takes it to be, or has another valley there, and these carriers' values are rough.", "With so narrow a calculated gap, ε∞ and a light band's mass can be far off, and the polarons' values with them.", "The remaining notes are on the crystal's structure and ground state.", "The crystal lies 29 meV per atom above another structure of this formula, one from our own calculations in space group Pbam."]}, "run_times": {"this_property": ["r²SCAN DFPT Γ-point phonons, permittivity and Born charges with their ground state (8 atoms, 200 k-points, further k-points of its own for the field's response): 34 s on 16 vCPUs (Intel Xeon).", "r²SCAN single point with band energies, 6 runs (8 atoms, 75 k-points): from 5 s (bands at 1 k-point) to 14 s (bands at 92 k-points) on 4 vCPUs (Intel Xeon), summing to 51 s.", "Together these used 12 vCPU-minutes."]}}